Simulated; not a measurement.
{"formula": "Pd2Au8Zn", "space_group": "C2/m", "property": "electric field gradients and quadrupole couplings", "method": {"name": "r²SCAN", "program": "our DFT code", "known_error": "These runs use's own PAW data, which differ from the ground state's."}, "notes": ["The gradients are for atoms at rest. Vzz is the tensor's principal value of largest size. A coupling is the size of eQVzz/h, for the isotope's tabulated quadrupole moment Q (Stone, IAEA, INDC(NDS)-0833, 2021). A site's number counts its element's sites in the structure's order.", "Spin–orbit coupling is left out, which can move the gradients at and beside Au. In our tests it moved some heavy elements' by next to nothing, and Bi's in Bi₂Se₃ by over half."], "caution": "Some of these results are doubtful; see the notes after them.", "structure": {"cell": {"a": 14.488, "b": 4.106, "c": 6.424, "beta": 106.16}, "sites": [["Pd", "4i", 0.2744, 0, 0.364], ["Au", "4i", 0.0927, 0, 0.4476], ["Au", "4i", 0.1798, 0, 0.9107], ["Au", "4i", 0.3627, 0, 0.8157], ["Au", "4i", 0.4549, 0, 0.268], ["Zn", "2a", 0, 0, 0]], "relaxed_in": "r²SCAN", "starting_structure": "a calculated one from the Alexandria database"}, "values": {"sites": {"Pd": {"Vzz_1e21_V_per_m2": -0.58, "asymmetry": 0.03, "isotope": "105Pd", "quadrupole_coupling_size_MHz": 9.32, "highest_NQR_line_MHz": 2.8}, "Au1": {"Vzz_1e21_V_per_m2": 4.62, "asymmetry": 0.51, "Vzz_axis": "along its bonds to Au and Zn", "isotope": "197Au", "quadrupole_coupling_size_MHz": 61.0, "highest_NQR_line_MHz": 31.8}, "Au2": {"Vzz_1e21_V_per_m2": 4.95, "asymmetry": 0.42, "Vzz_axis": "along a (along its bonds to Au and Zn)", "isotope": "197Au", "quadrupole_coupling_size_MHz": 65.5, "highest_NQR_line_MHz": 33.7}, "Au3": {"Vzz_1e21_V_per_m2": -4.97, "asymmetry": 0.25, "Vzz_axis": "at 34° to its shortest bond (to Pd)", "isotope": "197Au", "quadrupole_coupling_size_MHz": 65.7, "highest_NQR_line_MHz": 33.2}, "Au4": {"Vzz_1e21_V_per_m2": -6.3, "asymmetry": 0.11, "Vzz_axis": "at 38° to its shortest bond (to Au)", "isotope": "197Au", "quadrupole_coupling_size_MHz": 83.3, "highest_NQR_line_MHz": 41.7}, "Zn": {"Vzz_1e21_V_per_m2": 0.34, "asymmetry": 0.55, "isotope": "67Zn", "quadrupole_coupling_size_MHz": 0.994, "highest_NQR_line_MHz": 0.283}}}, "ground_state": {"method": "r²SCAN", "program": "our DFT code", "energy_above_hull_meV_per_atom": 36, "magnetic_order": "none"}, "notes_on_the_results": {"notes": ["At Au1, a coarser mesh of k-points changes the gradient by 6%.", "By Löwdin's projections in our DFT code, Au2's d orbitals hold 9.77 electrons, and dxy + dx²−y² − (dxz + dyz)/2 − dz² is 0.00, with z along the axis of Vzz; Au3's d orbitals hold 9.76 electrons, and dxy + dx²−y² − (dxz + dyz)/2 − dz² is +0.01, with z along the axis of Vzz; Au4's d orbitals hold 9.77 electrons, and dxy + dx²−y² − (dxz + dyz)/2 − dz² is 0.00, with z along the axis of Vzz. These counts move charge from anions to cations, so they compare only between sites with like neighbours, and to about 0.03 electron. A positive imbalance makes Vzz more positive, but uneven p orbitals, which aren't counted, often outweigh it.", "The gradient at Pd is what is left of large parts that cancel. In our repeats of gradients over 0.3 × 10²¹ V/m² that passed our other checks, our DFT code's and VASP's sizes differed by over a quarter at 3 of 36 sites of Pd.", "The gradient at Au1, Au2, Au3 and Au4 is less sure than the known error says. Those of linear gold(I) were 11 to 38% too small, and those of square-planar gold(III) up to 1.9 mm/s off, most of all where the measured one is near zero.", "At Pd and Zn, a coarser mesh of k-points may change the gradient by up to a quarter, or by 0.04 × 10²¹ V/m² where it is small."]}, "run_times": {"this_property": ["Our DFT code, r²SCAN single point with electric field gradients (11 atoms, 1,152 k-points): 24 s on 16 vCPUs (Intel Xeon).", "Our DFT code, r²SCAN single point with electric field gradients on a coarser k-mesh as a check (11 atoms, 540 k-points): 1.9 min on 4 vCPUs (Intel Xeon).", "Our DFT code, r²SCAN single point (11 atoms, 540 k-points): 28 s on 16 vCPUs (AMD EPYC).", "Together these used 21 vCPU-minutes."]}}